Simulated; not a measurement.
{"formula": "TlCoF3", "space_group": "Pm-3m", "property": "dielectric response", "method": {"name": "r²SCAN+U (U = 2.3 eV on Co) finite displacements for the vibrations and the Born charges, by forces and Berry phases, and HSE06 perturbation theory for the electronic permittivity, at 0 K, in its magnetic order and averaged over that order's domains", "program": "dft", "known_error": "In our tests of this method on magnetic insulators in which HSE06 gave a value, most of them with a U, the electronic permittivity was typically 5% from the measured one (12 crystals, whose mean errors reached 10%), and the static one typically 7% (15, many measured at room temperature, whose mean errors reached 21%)."}, "notes": ["Perturbation theory here doesn't take r²SCAN with spin, so the electronic permittivity is HSE06's, on the same structure.", "The indices and the reflectance, at normal incidence, hold well below the gap and above the vibrations, and the polarisability is by Clausius and Mossotti's relation.", "Tensors have x along a and y in the plane of a and b, and a Born tensor is that of the atom at its site's listed position, with a row for each direction of the field.", "The listed frequencies are harmonic, at Γ and transverse, with each degenerate set given once. Stability away from Γ wasn't calculated.", "The values leave out spin–orbit coupling.", "The remaining notes are on the crystal's structure and ground state.", "In our tests on five chlorides and bromides, the gap in r²SCAN with a U was up to 1.5 eV too narrow. We have tested no fluoride, whose gap may be several eV too narrow.", "r²SCAN+U can choose the wrong magnetic order, or give one to a crystal that really has none."], "caution": "Some of these results are doubtful; see the notes after them.", "structure": {"cell": {"a": 4.136}, "sites": [["Tl", "1a", 0, 0, 0], ["Co", "1b", 0.5, 0.5, 0.5], ["F", "3c", 0, 0.5, 0.5]], "relaxed_in": "r²SCAN+U (U = 2.3 eV on Co)", "starting_structure": "a calculated one from the Materials Cloud three-dimensional crystals database, as copied in the data set Massive Atomic Diversity"}, "values": {"static_permittivity": 15.2, "electronic_permittivity": 3.18, "ionic_permittivity": 12.0, "refractive_index": 1.78, "principal_refractive_indices": [1.783, 1.783, 1.783], "birefringence": 0.0, "reflectance_below_the_gap": 0.079, "electronic_polarisability_Å3_per_formula_unit": 7.11, "static_permittivity_tensor": [[15.2, 0, 0], [0, 15.2, 0], [0, 0, 15.2]], "electronic_permittivity_tensor": [[3.18, 0, 0], [0, 3.18, 0], [0, 0, 3.18]], "born_charges_e": [{"site": "Tl", "mean": 1.91}, {"site": "Co", "mean": 2.41}, {"site": "F", "mean": -1.44, "tensor": [[-1.64, 0, 0], [0, -1.34, 0], [0, 0, -1.34]]}], "infrared_active_frequencies_cm-1": [80, 190, 378], "permittivity_that_each_adds": [6.86, 4.34, 0.78], "other_optical_frequencies_cm-1": [179], "highest_polar_longitudinal_frequency_cm-1": 446}, "ground_state": {"method": "r²SCAN+U", "program": "dft", "energy_above_hull_meV_per_atom": 0, "magnetic_order": "antiferromagnetic"}, "notes_on_the_results": {"notes": ["Those differ slightly, which adds to the error of any difference between the runs, and can by itself fail a check.", "Of the 12.0 that the ions add to the mean permittivity, 6.86 comes from the vibration at 80 cm⁻¹ (kinetic energy 36% Tl, 35% F and 29% Co) and 4.34 from that at 190 cm⁻¹ (63% F and 37% Co). The polar vibrations' mean frequency, weighted by what each adds and taken over inverse squares, is 99 cm⁻¹.", "The lowest optical vibration's kinetic energy is 36% Tl, 35% F and 29% Co, and the highest one's 84% F and 16% Co.", "The structure's symmetry forbids piezoelectricity.", "For comparison, the crystal was relaxed again and calculated wholly in PBEsol, with a U of 3.32 eV on Co. Its volume there is 1.2% smaller, and its space group is Imma. Its gap on the k-mesh is then 3.12 eV. That gives a mean electronic permittivity of 3.66 and a static one of 16.9, with the lowest vibration at 54 cm⁻¹. That relaxation, and any run in PBEsol with phonons or Berry phases, count in this record's times, but not in its values."]}, "run_times": {"this_property": ["r²SCAN+U finite-difference Γ-point phonons with their ground state (10 atoms, 4×4×4 k-mesh, spin-polarised): 3.0 min on 16 vCPUs (AMD EPYC).", "r²SCAN+U single point with Berry-phase polarisation, 5 runs (10 atoms, 4×4×4 k-mesh, spin-polarised): 9 to 30 s each on 4 vCPUs (AMD EPYC), summing to 1.8 min.", "HSE06 single point (10 atoms, 16 k-points, spin-polarised): 26 s on 16 vCPUs (AMD EPYC).", "HSE06 DFPT permittivity and Born charges with their ground state (10 atoms, 16 k-points, further k-points of its own for the field's response, spin-polarised): 76 s on 16 vCPUs (AMD EPYC).", "PBEsol+U single point (10 atoms, 4×4×4 k-mesh, spin-polarised): 9 s on 4 vCPUs (AMD EPYC).", "PBEsol+U search for the lowest filling of the orbitals, 3 runs (10 atoms, 16 k-points, spin-polarised, light settings): 6 to 57 s each on 4 vCPUs (AMD EPYC), summing to 85 s.", "PBEsol+U single point, 7 runs (10 atoms, spin-polarised): from 5 s (48 k-points, light settings) to 15 s (4×4×4 k-mesh) on 4 vCPUs (AMD EPYC), summing to 68 s.", "PBEsol+U relaxation (10 atoms, 4×4×4 k-mesh, spin-polarised, 7 steps): 26 s on 4 vCPUs (AMD EPYC).", "PBEsol+U relaxation, 2 runs (10 atoms, spin-polarised): 14 s (4×4×4 k-mesh, 5 steps) and 16 s (300 k-points, 2 steps) on 16 vCPUs (AMD EPYC).", "PBEsol+U single point with band energies, 2 runs (10 atoms, 300 k-points, spin-polarised): 11 s (bands at 86 k-points) and 15 s (bands at 136 k-points) on 16 vCPUs (AMD EPYC).", "PBEsol+U single point with band energies (10 atoms, 300 k-points, bands at 22 k-points, spin-polarised): 22 s on 4 vCPUs (AMD EPYC).", "PBEsol+U DFPT Γ-point phonons, permittivity and Born charges with their ground state (10 atoms, 72 k-points, 288-point k-mesh for the field's response in a reduced basis, 800-point k-mesh for the sum of the electric susceptibility, spin-polarised): 4.8 min on 16 vCPUs (AMD EPYC).", "Together these used 3.1 vCPU-hours."]}}